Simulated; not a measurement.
{"formula": "Li2PHSe4", "space_group": "Pmn2_1", "property": "refractive index and optical absorption", "method": {"name": "r²SCAN by independent particles, moved to HSE06's gap, without excitons, local fields, phonons or spin–orbit coupling", "program": "dft", "known_error": "In our tests on 54 crystals with direct gaps over 1.2 eV, it missed the refractive index measured below the gap by 3% on average, while Abbe numbers were about a quarter too high, and absorption near the edge was often only half the measured."}, "notes": ["The onsets share the error of HSE06's gap. In our tests on 150 semiconductors to which it gave 1 to 4 eV, HSE06 missed the measured gap by 0.3 eV on average, and was up to about 1 eV too narrow in ionic ones.", "Coordinates of k are in the reciprocal axes of the conventional cell.", "The remaining notes are on the crystal's structure and ground state.", "The gap in r²SCAN is typically 20 to 30% too narrow, by our tests."], "values": {"refractive_index_at_long_wavelengths": 2.17, "electronic_permittivity": 4.7, "refractive_index_at_589_nm": 2.3, "refractive_index_at_589_nm_by_polarisation": {"along a": 2.3, "along b": 2.3, "along c": 2.31}, "birefringence_at_long_wavelengths": 0.012, "birefringence_at_589_nm": 0.009, "abbe_number": null, "onset_of_direct_absorption_at_1_per_μm_eV": 2.85, "onset_above_band_gap_eV": 0.56, "onset_of_direct_absorption_at_10_per_μm_eV": 3.46, "direct_absorption_at_589_nm_per_μm": 0, "efficiency_of_an_ideal_solar_cell_0.5_μm_thick_by_direct_absorption_percent": 5.6}, "structure": {"cell": {"a": 8.789, "b": 6.661, "c": 6.483}, "sites": [["Li", "4b", 0.2366, 0.2037, 0], ["P", "2a", 0, 0.6841, 0.0296], ["H", "2a", 0, 0.4779, 0.6326], ["Se", "2a", 0, 0.3749, 0.1335], ["Se", "2a", 0, 0.6961, 0.6638], ["Se", "4b", 0.2128, 0.8311, 0.1106]], "relaxed_in": "r²SCAN", "starting_structure": "a calculated one from the Alexandria database"}, "ground_state": {"method": "r²SCAN", "program": "dft", "energy_above_hull_meV_per_atom": 65, "magnetic_order": "none"}, "notes_on_the_results": {"notes": ["Every transition is moved up by 0.63 eV, which makes the least direct gap 2.57 eV, as in HSE06. The band gap in HSE06 is 2.29 eV, and without phonons nothing is absorbed between the two.", "The transition across r²SCAN's least direct gap, at a point near k = (0, 0, 0.33), is weak: its Kane energy 2|p|²/m is 0.02 eV, as a mean over polarisations (0.05 along a, 0.00 along b and 0.00 along c). The first transition at that point whose mean Kane energy is 1 eV or more lies 1.34 eV higher.", "Some polarisation reaches 1 per μm at 2.83 eV, and at 2.92 eV all of them do, a spread of 0.09 eV. By axis, it is first reached at 2.83 eV along a, 2.84 eV along b and 2.92 eV along c.", "Up to 10 eV, the mean ε₂, smoothed by 0.1 eV, has peaks of 4.7 at 4.2 eV, 4.8 at 5.3 eV, 6.5 at 7.5 eV and 7.9 at 8.5 eV.", "The mean index rises by 0.1378 from 656 to 486 nm, for an Abbe number of 9.5, which doesn't count, since the crystal absorbs at or near those wavelengths.", "Sunlight (AM1.5G) offers 9.1 mA/cm² above the band gap of 2.29 eV, of which a film 500 nm thick on a mirror, with no reflection at its front, absorbs 3.1 by direct transitions. With only the radiative loss of a perfect absorber with that gap, a film's efficiency would be 5.6%."]}, "run_times": {"this_property": ["HSE06 single point with band energies (16 atoms, 36 k-points, bands at 8 k-points): 32 s on 16 vCPUs (Intel Xeon).", "r²SCAN single point with independent-particle optics (16 atoms, 54 k-points, 147 bands, k·p interpolation between the k-points): 47 s on 4 vCPUs (AMD EPYC).", "r²SCAN single point with independent-particle optics (16 atoms, 54 k-points, 1 k-point for the optics, 28 empty bands): 16 s on 4 vCPUs (AMD EPYC).", "Together these used 13 vCPU-minutes."]}}